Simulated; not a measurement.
{"formula": "Cr4AlB6", "space_group": "Cmmm", "property": "Raman spectrum", "method": {"name": "harmonic modes at Γ, from force constants by displacements in r²SCAN", "program": "The DFT code, with our own scripts for the modes and their symmetries", "known_error": "In our tests on 8 metals, half of 23 measured Raman lines were met within 2.1%, but three were 13 to 15% off."}, "notes": ["Only a few kinds of bond are examined in naming a mode's motion, so it may also stretch others.", "The lines' areas aren't calculated.", "Scattering by magnons is left out.", "The k-points can move a metal's low modes far: in our tests a denser mesh raised one by half in one metal, and made a large imaginary one real in another.", "The remaining notes are on the crystal's structure and ground state.", "r²SCAN can give a metal moments that are too large, or that the real one lacks, and can choose the wrong order."], "caution": "Some of these results are doubtful; see the notes after them.", "structure": {"cell": {"a": 2.949, "b": 21.139, "c": 2.996}, "sites": [["Cr", "4i", 0, 0.0764, 0], ["Cr", "4i", 0, 0.3123, 0], ["Al", "2c", 0.5, 0, 0.5], ["B", "4j", 0, 0.1484, 0.5], ["B", "4j", 0, 0.2298, 0.5], ["B", "4j", 0, 0.3951, 0.5]], "relaxed_in": "r²SCAN", "starting_structure": "a calculated one from the Materials Cloud three-dimensional crystals database, as copied in the data set Massive Atomic Diversity"}, "values": {"lines_allowed_by_symmetry": 15, "strongest_line_cm-1": null, "strongest_line_percent_of_area": null, "strongest_line_efficiency_1e-9_per_cm_per_sr": null, "total_efficiency_1e-9_per_cm_per_sr": null, "lines": [{"frequency_cm-1": 150, "symmetry": "B3g", "kinetic_energy_and_motion": "Cr 82%, B 18%"}, {"frequency_cm-1": 158, "symmetry": "B1g", "kinetic_energy_and_motion": "Cr 85%, B 15%"}, {"frequency_cm-1": 230, "symmetry": "Ag", "kinetic_energy_and_motion": "Cr 94%"}, {"frequency_cm-1": 258, "symmetry": "B3g", "kinetic_energy_and_motion": "Cr 98%"}, {"frequency_cm-1": 271, "symmetry": "B1g", "kinetic_energy_and_motion": "Cr 99%"}, {"frequency_cm-1": 312, "symmetry": "Ag", "kinetic_energy_and_motion": "Cr 99%"}, {"frequency_cm-1": 489, "symmetry": "B1g", "kinetic_energy_and_motion": "B 85%, Cr 15%"}, {"frequency_cm-1": 499, "symmetry": "B3g", "kinetic_energy_and_motion": "B 94%"}, {"frequency_cm-1": 522, "symmetry": "B3g", "kinetic_energy_and_motion": "B 93%"}, {"frequency_cm-1": 566, "symmetry": "B3g", "kinetic_energy_and_motion": "B 93%"}, {"frequency_cm-1": 601, "symmetry": "Ag", "kinetic_energy_and_motion": "B 94%"}, {"frequency_cm-1": 759, "symmetry": "Ag", "kinetic_energy_and_motion": "B 99%; stretches B–B"}, {"frequency_cm-1": 896, "symmetry": "B1g", "kinetic_energy_and_motion": "B 99%; stretches B–B"}, {"frequency_cm-1": 927, "symmetry": "Ag", "kinetic_energy_and_motion": "B 100%; stretches B–B"}, {"frequency_cm-1": 954, "symmetry": "B1g", "kinetic_energy_and_motion": "B 100%; stretches B–B"}], "optical_modes_by_where_symmetry_allows_them": {"Raman": "5Ag + 5B1g + 5B3g", "infrared": "5B1u + 5B2u + 5B3u"}}, "ground_state": {"method": "r²SCAN", "program": "dft", "energy_above_hull_meV_per_atom": 0, "magnetic_order": "ferrimagnetic"}, "notes_on_the_results": {"notes": ["In r²SCAN the crystal has no gap, so any laser would be in resonance.", "A separate calculation of its harmonic spectrum, by frozen waves, found no imaginary mode at its own wavevectors."]}, "run_times": {"this_property": ["r²SCAN finite-difference Γ-point phonons with their ground state (11 atoms, 1,040 k-points, spin-polarised): 9.2 min on 16 vCPUs (AMD EPYC)."]}}